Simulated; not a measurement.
{"formula": "Sr4GeN4", "space_group": "C2/c", "property": "orbital make-up of the electronic states", "method": {"name": "r²SCAN, with Löwdin's projections of the states", "program": "our DFT code", "known_error": "In our tests on 61 crystals, our DFT code and VASP agreed within 0.05 eV on a centre and 1 point on a share nine times in ten, but another choice of orbitals often changes a share by 10 to 60% of itself, and typically moves a centre by 0.1 eV, or by 0.3 for an early metal's d and 0.7 for a metal's p."}, "notes": ["Our DFT code projects the states on free atoms' orbitals, made orthogonal by Löwdin's method, and our own script averages over energy, so counts and shares are approximate.", "A shell's centre is the mean energy of the middle 80% of its filled states, over all its element's atoms, and its marks are the means around their 10% and 90% points. Its count includes its share of the bonds, so a formally empty shell has one too.", "What a shell has below the lowest energy that is counted, as in the 2s bands of N, O and F, is left out, so its count can be short.", "Energies are from the valence-band top, and states are counted down to −12 eV, or −17 for Ge 4s. A shell may have gaps between its marks, so its centre is a mean and needn't be a level. Weight in a distant band can pull a mark far out, and the centre too.", "The shares of the highest filled and the lowest empty state are means over any states that are degenerate with them. Those within 0.3 eV can differ, since a flatter band nearby can outweigh that state.", "The empty d shell of Sr is projected on for the shares, and not for the counts.", "The d shell of Sr is wide enough to take in part of the neighbours' states, so its weight in the filled states can be too high.", "The remaining notes are on the crystal's structure and ground state.", "The gap in r²SCAN is typically 20 to 30% too narrow, by our tests."], "caution": "Some of these results are doubtful; see the notes after them.", "structure": {"cell": {"a": 6.715, "b": 11.905, "c": 8.501, "beta": 105.75}, "sites": [["Sr", "8f", 0.1488, 0.1128, 0.4424], ["Sr", "8f", 0.2348, 0.3538, 0.1332], ["Ge", "4e", 0, 0.6247, 0.25], ["N", "8f", 0.0474, 0.27, 0.5921], ["N", "8f", 0.2461, 0.4602, 0.8397]], "relaxed_in": "r²SCAN", "starting_structure": "a calculated one from the Materials Project"}, "values": {"filled_shells": {"Ge 4s": {"electrons_per_atom": 1.0, "centre_eV": -9.25, "lower_mark_eV": -14.1, "upper_mark_eV": -5.7}, "Ge 4p": {"electrons_per_atom": 1.2, "centre_eV": -2.93, "lower_mark_eV": -3.2, "upper_mark_eV": -2.5}, "N 2p": {"electrons_per_atom": 4.6, "centre_eV": -1.34, "lower_mark_eV": -3.5, "upper_mark_eV": -0.4}}, "shares_within_0.3_eV_of_the_valence_band_top_percent": {"N 2p": 86, "Sr 4d": 10, "the rest": 4}, "shares_within_0.3_eV_of_the_conduction_band_bottom_percent": {"Sr 4d": 27, "N 2p": 7, "Ge 4s": 1, "the rest": 65}, "shares_of_the_highest_filled_state_percent": {"N 2p": 88, "Sr 4d": 8, "the rest": 4}, "shares_of_the_lowest_empty_state_percent": {"Sr 4d": 24, "N 2p": 2, "Ge 4s": 1, "the rest": 73}}, "ground_state": {"method": "r²SCAN", "program": "our DFT code", "energy_above_hull_meV_per_atom": 24, "magnetic_order": "none"}, "notes_on_the_results": {"notes": ["The rest of the states lies in shells that aren't named, such as most elements' outer s, or in no orbital, as between the atoms. At the conduction-band bottom it is so large that the named shells are a poor description. Most metals' empty p shells aren't projected on, so their neighbours' counts and shares take in part of that weight.", "The remaining notes are on the crystal's structure and ground state.", "The crystal lies 24 meV per atom above another structure of this formula, one from OQMD in space group P2_1/c."]}, "run_times": {"this_property": ["Our DFT code, r²SCAN single point with density of states, 2 runs (18 atoms, 75 k-points, 700-point k-mesh for the density of states): 46 to 47 s each on 16 vCPUs (AMD EPYC).", "Of these, the runs added for the analysis of the shells (methods run: r²SCAN) used 13 vCPU-minutes.", "Of these, the runs added for the analysis of the band edges (methods run: r²SCAN) used 12 vCPU-minutes.", "A calculation may also rest on runs that weren't added for it."]}}